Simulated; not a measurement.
{"property": "core-level binding energies and their shifts (XPS)", "surface": "bare α-Al₂O₃(0001)", "species": "GaCl3 (gallium trichloride), adsorbed whole. 3 of its Cl are each bonded to 1 Al of the surface; its Ga is bonded to 3 O of the surface.", "structure_from": "r²SCAN+rVV10 in our DFT code relaxed it, after a search with a learned potential. It's the lowest structure found in which the adsorbate stays whole, and its reactions, which may lead lower, weren't searched for. In that functional it lies at -4.69 eV from the clean slab and the free adsorbate.", "series": ["Core levels after adsorption of compounds of Ga on bare α-Al₂O₃(0001), changing the ligands", "Core levels after adsorption of the compounds MCl3 on bare α-Al₂O₃(0001), changing the central atom M", "Core levels after adsorption of GaCl3 on bare oxides, changing the oxide", "Core levels after adsorption of GaCl3 on α-Al₂O₃(0001), changing how the surface is ended"], "slab": "The slab was cut from the bulk crystal, with 4 Al–O₃–Al layers, of which the lowest is held. Its back is bare and relaxed. Here its cell has 56 Al, 84 O, Ga and 3 Cl in all, on 1.37 nm², which makes 0.73 of the added species per nm².", "definition": "A binding energy is the energy that takes one electron out of that atom's core shell, with the other electrons relaxed and the nuclei held, as in the main line of an X-ray photoelectron spectrum (XPS). It counts from the clean face's vacuum level, with the substrate's own lines held where they are on the clean face, as spectra are aligned in practice. A measured spectrum counts from the sample's Fermi level, and so lies several eV lower, so it's the distances between the lines here, the substrate's included, that compare with one. A shift is this line less the other, so that a positive one is a higher binding energy. Its initial-state part is the change in the depth of the shell's Kohn–Sham level without a hole, and its final-state part is the rest, which is negative where the hole is better screened. Satellites, multiplets and vibrations are left out.", "method": "Plane-wave PAW DFT in VASP 6.6.1, in r²SCAN, HSE06 and PBEsol, all on that one structure, with a cutoff of 450 eV, real-space projectors, Gaussian smearing of 0.05 eV, the Γ point, and the Coulomb kernel cut off across the vacuum. The PAW files are Al_GW, O, Ga_d and Cl_GW. Each energy is the difference of two self-consistent total energies, with and without the hole (ΔSCF). The hole is spherical and has no spin, and the rest of the core is frozen. The runs have no spin. The electron leaves the slab. Our own classical correction turns the thin slab, with a hole in every cell, into a thick solid with one hole. It treats the hole as a charge in a layered dielectric (after Komsa and Pasquarello, Phys. Rev. Lett. 110, 095505, 2013), whose permittivity is the slab's own answer to a field in r²SCAN. With a hole the bands' fillings are held, with few or no empty bands, so VASP's warnings of too few bands and of their order are expected. The energy is minimised until a step gains under 3 meV, or for at most 16 steps (twice, if those still gain over 30), in PBEsol from the ground state's orbitals, and then in each other functional from the last one's. That aims at the state which grows out of the ground state, though where the hole pulls an empty level down, electrons can drift into it. Charges are Bader's, from critic2, and count the hole's own. They're only a rough guide to a shift, since a hole makes its atom's basin swell, and the border between two atoms of one element moves easily. So a species' gain of Bader electrons overstates what the hole draws from the slab, most of all where its atom is bonded to the surface. A bond here is a distance within about 0.4 Å of the sum of two covalent radii.", "scale": "The calculation gives only differences, so each functional is made to match one measured line of each element, which no shift depends on: Ga 2p3/2 at 1116.4 eV from the Fermi level in gallium (as given by the X-Ray Data Booklet), with HSE06 made to match r²SCAN on GaMe3 gas instead; Cl 2p3/2 at 207.39 eV in HCl gas (as given by Beach, 1985); O 1s at 539.9 eV in H2O gas (as given by Ozaki et al., 2016); Al 2p3/2 at 72.7 eV from the Fermi level in aluminium (as given by Preobrajenski et al., 2021), with HSE06 made to match r²SCAN on AlCl3 gas instead. ", "known_errors": "Our lab check was on OH, water and small molecules on oxides, half of them on TiO₂. r²SCAN missed 14 measured shifts between two lines of one element in one sample by 0.30 eV on average, or 11% of their mean size (HSE06 by 0.31 eV and PBEsol by 0.29 eV), and by 1.1 at most, and had the right sign in 14 of the 14 of 0.2 eV or more. It missed 4 distances between lines of unlike elements by 0.34 eV on average, or 0.16% (HSE06 by 0.26 eV and PBEsol by 0.53 eV), and by 0.5 at most. That met our own marks. It had no case like this one, with such a species on this sort of substrate, so these values' errors may be larger. The scale of Ga and Al is set in a metallic crystal, and carries over to other materials less well. On such scales r²SCAN's binding energies of gases were off from measurements by -0.1 to +0.1 eV for Sn, -1.2 to -0.3 eV for Ti, -1.1 to -0.3 eV for Cr, +0.3 to +0.4 eV for Fe and +0.2 to +0.9 eV for Co (at most 0.3%), and no other element was tested. A distance between such a line and another element's has that error too, and shifts between like compounds should be surer. On the molecules by which we chose the PAW files, r²SCAN's shifts differed on average from those of all-electron PySCF, whose whole core relaxes, by 0.04 eV for Ga (2%; 4 molecules; 0.29 eV in the final-state part alone), 0.09 eV for Cl (3%; 7 molecules; 0.03 eV in the final-state part alone), 0.03 eV for O (2%; 8 molecules; 0.05 eV in the final-state part alone) and 0.15 eV for Al (6%; 6 molecules; 0.09 eV in the final-state part alone). In tests on a few insulators and semiconductors, a line moved by 0.03 eV on average and 0.16 at most with the holes twice as far apart, at the same coverage (21 holes, in PBEsol); by 0.03 eV on average and 0.10 at most with a thicker slab (9 holes, in PBEsol); by 0.01 eV on average and 0.08 at most with a finer k-mesh (15 holes, in PBEsol); by 0.03 eV on average and 0.13 at most with a cutoff of 600 eV and exact projectors (9 holes, in r²SCAN). Between our thin slabs of one compound, the distance of the substrate's own lines from each other varies by up to about 0.4 eV (0.7 in SrTiO₃). No shift of a surface species from a free molecule was checked against measurements, and such a one also has the error of the face's vacuum level. The lines are for this coverage, and include the field of the species in the other cells. In three PBEsol tests outside metals, a quarter of the coverage moved a line by 0.14 to 0.37 eV, or 14 to 27% of the species' change to the vacuum level. A line also depends on its structure: bonds 0.02 Å shorter moved one molecule's Hf 4f by 0.22 eV.", "substrate": {"about": "Its own lines are of a hole on one atom near the clean slab's middle, which is only 3 Å under its outermost atoms, moved by their initial-state shifts to the mean of that element's atoms there.", "binding_energy_eV": {"Al 2p3/2": {"r²SCAN": 78.69, "HSE06": 78.57, "PBEsol": 78.47}, "O 1s": {"r²SCAN": 535.34, "HSE06": 535.24, "PBEsol": 535.46}}, "electronic_permittivity_in_the_slab's_middle_in_r²SCAN": 3.2, "change_of_the_vacuum_level_from_the_clean_face's_in_r²SCAN_eV": 0.28}, "lines": [{"line": "Ga 2p3/2", "atom": "Ga1", "which_is": "Ga in GaCl3, bonded to 3 Cl, and to 3 O of the surface", "atoms_like_it_with_itself": 1, "bond_lengths_ang": {"Cl": [2.39, 2.39, 2.39], "surface O": [1.98, 1.98, 1.98]}, "height_over_the_clean_face's_outermost_heavy_atom_ang": 1.2, "binding_energy_eV": {"r²SCAN": 1124.03, "HSE06": 1124.19, "PBEsol": 1123.75}, "in_r²SCAN": {"bader_charge_without_and_with_the_hole_e": [1.82, 2.11], "species'_gain_of_bader_electrons_with_the_hole": 0.35, "correction_for_the_hole's_images_already_included_eV": 2.35}}, {"line": "Cl 2p3/2", "atom": "Cl2", "which_is": "Cl in GaCl3, bonded to Ga, and to Al of the surface", "atoms_like_it_with_itself": 3, "bond_lengths_ang": {"Ga": [2.39], "surface Al": [2.27]}, "height_over_the_clean_face's_outermost_heavy_atom_ang": 2.5, "binding_energy_eV": {"r²SCAN": 205.02, "HSE06": 205.01, "PBEsol": 205.0}, "in_r²SCAN": {"bader_charge_without_and_with_the_hole_e": [-0.7, 0.03], "species'_gain_of_bader_electrons_with_the_hole": 0.21, "correction_for_the_hole's_images_already_included_eV": 2.45}}, {"line": "O 1s", "atom": "O3", "which_is": "surface O bonded to 3 Al, and to Ga of the species", "atoms_like_it_with_itself": 3, "bond_lengths_ang": {"Al": [1.8, 1.87, 2.03], "species Ga": [1.98]}, "height_over_the_clean_face's_outermost_heavy_atom_ang": -0.1, "binding_energy_eV": {"r²SCAN": 536.35, "HSE06": 536.28, "PBEsol": 536.44}, "shifts": [{"from": "the substrate's own line", "eV": {"r²SCAN": 1.01, "HSE06": 1.05, "PBEsol": 0.98}, "initial-state_part_in_r²SCAN_eV": 0.99, "final-state_part_in_r²SCAN_eV": 0.02}], "in_r²SCAN": {"bader_charge_without_and_with_the_hole_e": [-1.58, -0.93], "correction_for_the_hole's_images_already_included_eV": 2.23}}, {"line": "Al 2p3/2", "atom": "Al4", "which_is": "surface Al bonded to 3 O, and to Cl of the species", "atoms_like_it_with_itself": 3, "bond_lengths_ang": {"O": [1.7, 1.71, 1.8], "species Cl": [2.27]}, "height_over_the_clean_face's_outermost_heavy_atom_ang": 0.4, "binding_energy_eV": {"r²SCAN": 79.11, "HSE06": 79.05, "PBEsol": 78.95}, "shifts": [{"from": "the substrate's own line", "eV": {"r²SCAN": 0.42, "HSE06": 0.48, "PBEsol": 0.48}, "initial-state_part_in_r²SCAN_eV": 0.15, "final-state_part_in_r²SCAN_eV": 0.27}], "in_r²SCAN": {"bader_charge_without_and_with_the_hole_e": [2.46, 2.88], "correction_for_the_hole's_images_already_included_eV": 2.25}}], "agreement_of_the_functionals": {"shifts_whose_sign_they_agree_on": 2, "shifts_whose_sign_they_disagree_on": 0, "their_mean_span": "0.06 eV, or 9% of the shifts' mean size"}, "clean_face's_top_atoms'_binding_energies_in_r²SCAN_eV": ["Al bonded to 3 O, 0.0 Å deep: 79.04", "O bonded to 3 Al, 0.1 Å deep: 535.48", "Al bonded to 6 O, 1.0 Å deep: 78.19", "Al bonded to 6 O, 1.3 Å deep: 78.65"], "structure": {"about": "In Å, with z along the outward normal. The atoms with lines are numbered, and the rest of the species and the slab's nearest atoms follow.", "cell_ang": [[12.576, 0.0, 0.0], [-6.288, 10.891, 0.0], [0.0, 0.0, 20.0]], "atoms": ["Ga1 0.00 0.00 0.00", "Cl2 1.94 0.59 1.26", "O3 -1.11 -0.93 -1.34", "Al4 -0.89 -2.65 -0.86", "Cl -1.48 1.39 1.26", "Cl -0.46 -1.98 1.26", "O -2.18 -3.65 -1.36", "O 0.64 -3.16 -1.42", "Al -2.69 -0.51 -2.25", "O -0.25 1.43 -1.34", "O 1.36 -0.49 -1.34", "Al 0.00 0.00 -2.77", "Al 2.74 0.55 -0.86", "Al -1.85 2.10 -0.86", "O -1.58 0.44 -3.55", "O -2.39 -1.95 -3.49", "O 0.41 -1.59 -3.55", "O -3.79 -1.61 -1.35", "O -3.06 1.02 -1.42", "Al -1.80 -5.18 -2.23", "O -0.28 -5.60 -1.36", "Al 1.78 -2.08 -2.25", "O -0.69 -4.23 -3.53", "O 2.41 2.13 -1.42", "Al 0.89 -4.66 -2.52", "Al -3.57 -3.11 -2.49", "Al -0.91 -2.62 -4.39", "Al 0.91 2.58 -2.25", "O 4.25 -0.06 -1.36", "O -2.07 3.71 -1.36"]}, "run_times": ["the ground state of a slab in VASP, in PBEsol and then r²SCAN and then HSE06, with its answer to a field (144 atoms): 1,932 s on 16 vCPUs (AMD EPYC).", "a core hole of a slab in VASP, in PBEsol and then r²SCAN and then HSE06, 4 runs (144 atoms): 854 to 1,415 s each on 16 vCPUs (AMD EPYC, Intel Xeon)."]}